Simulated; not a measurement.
{"formula": "LaPaGe2O8", "space_group": "I-4m2", "property": "band gap", "method": {"name": "HSE06, without phonons or spin–orbit coupling, but for the values that name the coupling", "program": "dft", "known_error": "In our three tests on gaps that end in an empty f level, HSE06 without spin–orbit coupling lay 0 to 1.1 eV above the measured optical gap."}, "notes": ["HSE06's band edges were sought on its k-mesh, at points where the ground state's bands lie at or near their edges, and where its own levels pointed to a narrower gap. So a place that symmetry doesn't fix is usually taken from those bands, and is only rough.", "The change that spin–orbit coupling makes to the gap is from HSE06 made self-consistent with it.", "Coordinates of k are in the reciprocal axes of the conventional cell.", "The remaining notes are on the crystal's structure and ground state.", "Few compounds of Pa have been made, so a missing competing phase is likelier than usual."], "values": {"band_gap_eV": 4.6, "gap_type": "indirect", "valence_top_at": "zone-boundary point k = (1, 0, 0)", "conduction_bottom_at": "zone-boundary point k = (0.5, 0, 0.5)", "least_direct_gap_eV": 4.66, "least_direct_gap_at": "near k = (0.67, 0, 0)", "band_gap_with_spin_orbit_eV": 4.38, "least_direct_gap_with_spin_orbit_eV": 4.43}, "structure": {"cell": {"a": 7.208, "c": 6.471}, "sites": [["La", "2a", 0, 0, 0], ["Pa", "2c", 0, 0.5, 0.25], ["Ge", "2b", 0, 0, 0.5], ["Ge", "2d", 0, 0.5, 0.75], ["O", "8i", 0.1925, 0, 0.6685], ["O", "8i", 0.3261, 0, 0.0612]], "relaxed_in": "r²SCAN", "starting_structure": "a calculated one from the Alexandria database"}, "ground_state": {"method": "r²SCAN", "program": "dft", "energy_above_hull_meV_per_atom": 54, "band_gap_eV": 3.25, "band_gap_with_spin_orbit_eV": 3.01, "magnetic_order": "none"}, "run_times": {"this_property": ["HSE06 single point with band energies, 2 runs (12 atoms, 3×3×3 k-mesh): 16 s (bands at 3 k-points) and 44 s (bands at 4 k-points) on 16 vCPUs (AMD EPYC).", "HSE06+SOC single point with band energies (12 atoms, 3×3×3 k-mesh, bands at 3 k-points): 89 s on 16 vCPUs (AMD EPYC).", "Together these used 40 vCPU-minutes."]}}